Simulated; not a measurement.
{"formula": "Cs2Am(AsO4)2", "space_group": "I4_1/amd", "property": "band gap", "method": {"name": "HSE06, without phonons or spin–orbit coupling", "program": "our DFT code", "known_error": "We have no test on such magnets, and in our tests on four magnetic dioxides of actinides HSE06 missed the measured gap by 0.3 eV on average."}, "notes": ["With americium this gap may depend on the code: in our one test, of its diiodide, VASP's was 0.4 eV narrower than our DFT code's.", "Spin–orbit coupling, which is left out, splits a partly filled f shell, and may change this gap markedly.", "Coordinates of k are in the reciprocal axes of the conventional cell.", "The remaining notes are on the crystal's structure and ground state.", "Nearly all the compounds of Am from which the hull is built are copies of like elements' compounds, so a missing competing phase is likelier than usual.", "A partly filled 5f shell has several states in r²SCAN, and a calculation can end in one that is up to 0.1 eV per atom above the lowest, with another gap and another ranking of the magnetic orders. In our tests against measurement, r²SCAN bound trivalent americium too weakly, by about 0.8 eV for each Am atom, and tetravalent by 0.4. So it can make americium divalent where it really isn't.", "r²SCAN puts the filled 5f levels of americium too high and the empty ones too low, so the real gap may be much wider than r²SCAN's, as it was by 1.5 to 2 eV in our tests of three dioxides.", "r²SCAN can choose the wrong magnetic order, or give one to a crystal that really has none."], "caution": "The crystal's structure or ground state is in some doubt; see the notes after the results.", "structure": {"origin_choice": 2, "cell": {"a": 7.275, "c": 18.098}, "sites": [["Cs", "8c", 0, 0, 0], ["Am", "4b", 0, 0.25, 0.375], ["As", "8e", 0, 0.25, 0.198], ["O", "16h", 0, 0.0649, 0.6083], ["O", "16h", 0, 0.0734, 0.2585]], "relaxed_in": "r²SCAN", "starting_structure": "a guess, made by putting other elements into another crystal's structure, with its cell estimated from like compounds, by learned potentials and a fit to DFT's volumes"}, "values": {"band_gap_eV": 2.01, "gap_type": "direct", "valence_top_at": "zone-boundary point k = (0.5, 0, 0.5)", "conduction_bottom_at": "zone-boundary point k = (0.5, 0, 0.5)", "least_direct_gap_eV": 2.01, "band_gap_with_spin_orbit_eV": null}, "ground_state": {"method": "r²SCAN", "program": "our DFT code", "energy_above_hull_meV_per_atom": 36, "band_gap_eV": 0.6, "band_gap_with_spin_orbit_eV": 0.61, "magnetic_order": "ferromagnetic"}, "notes_on_the_results": {"notes": ["Both edges belong to the majority spin.", "HSE06 with spin–orbit coupling isn't set up here for magnets. The change that the coupling makes in r²SCAN would leave a gap of 2.03 eV, but what it does to this partly filled shell there needn't hold in HSE06.", "The remaining notes are on the crystal's structure and ground state.", "The ground state's moments on americium are the spins alone, without the orbital moments that spin–orbit coupling brings. The real moments on americium, and their order, may be quite different, or they may vanish."]}, "run_times": {"this_property": ["Our DFT code, HSE06 single point with band energies, 2 runs (26 atoms, 16 k-points, bands at 6 k-points, spin-polarised): 8.0 to 9.5 min each on 16 vCPUs (Intel Xeon).", "Our DFT code, PBEsol+U single point, 2 runs (26 atoms, 9 k-points, spin-polarised): 13 to 17 s each on 4 vCPUs (Intel Xeon).", "Our DFT code, PBEsol+U search for the lowest filling of the orbitals (26 atoms, 9 k-points, spin-polarised, light settings): 1.7 min on 4 vCPUs (Intel Xeon).", "Together these used 4.8 vCPU-hours."]}}